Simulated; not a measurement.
{"formula": "Ti2RuGa2", "space_group": "P4/mbm", "property": "Bader charges", "method": {"name": "r²SCAN, with Bader's analysis of the density", "program": "our DFT code", "known_error": "In our tests on over 100 crystals, our DFT code's and VASP's mean charges of an element differed by 0.01 e in the median, and by about 0.3 e at most, in perchlorates, where our DFT code's match a calculation with all the electrons."}, "notes": ["A Bader charge is not an oxidation state: in a salt it's usually smaller, and in an alloy it also counts how the atoms share the space.", "Our own script averages the atoms' charges, and gives any maximum of the density on a bond between two like atoms of a non-metal or metalloid to those atoms.", "Electrons between the atoms, as in an electride, count as an atom's unless the density has a maximum there."], "structure": {"cell": {"a": 6.583, "c": 3.475}, "sites": [["Ti", "4g", 0.1704, 0.6704, 0], ["Ru", "2b", 0, 0, 0.5], ["Ga", "4h", 0.3675, 0.8675, 0.5]], "relaxed_in": "r²SCAN", "starting_structure": "a calculated one from the Alexandria database"}, "values": {"mean_charges_e": {"Ti": 1.35, "Ru": -0.99, "Ga": -0.86}, "mean_basin_volumes_Å3": {"Ti": 10.4, "Ru": 21.2, "Ga": 16.6}}, "ground_state": {"method": "r²SCAN", "program": "our DFT code", "energy_above_hull_meV_per_atom": 89, "magnetic_order": "none"}, "run_times": {"this_property": ["Our DFT code, r²SCAN single point with Bader charges (10 atoms, 576 k-points): 29 s on 4 vCPUs (AMD EPYC)."]}}